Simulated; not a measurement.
{"formula": "Zr4PdSi", "space_group": "P4/mcc", "property": "plasma frequency and Fermi velocity", "method": {"name": "r²SCAN", "program": "The DFT code and BoltzTraP2 26.3.1", "known_error": "In our tests on 28 metals, its plasma frequencies missed the measured ones by 13% in the median and were mostly too high, most of all in the magnets Fe and FeSn, at 1.7 and 2.6 times the measured."}, "notes": ["BoltzTraP2 interpolated the bands from 768 irreducible k-points. The sums over the Fermi surface are at 300 K, without spin–orbit coupling. The plasma frequency is Drude's, unscreened. All electrons are taken to have one mean free path λ, which isn't calculated. Correlations that make electrons heavier are left out.", "These are the figures of the magnetic order that is given, and can change much with that order."], "caution": "The crystal's structure or ground state is in some doubt; see the notes after the results.", "structure": {"cell": {"a": 6.666, "c": 5.357}, "sites": [["Zr", "8m", 0.1616, 0.3464, 0], ["Pd", "2a", 0, 0, 0.25], ["Si", "2c", 0.5, 0.5, 0.25]], "relaxed_in": "r²SCAN", "starting_structure": "a calculated one from the Alexandria database"}, "values": {"plasma_frequency_eV": 2.47, "rms_fermi_velocity_1e5_m_per_s": 2.65, "resistivity_times_mean_free_path_1e-16_ohm_m2": 23.3, "lowest_plasma_frequency_eV": 2.03, "highest_plasma_frequency_eV": 3.18, "resistivity_times_mean_free_path_along_best_axis_1e-16_ohm_m2": 16.0, "resistivity_times_mean_free_path_along_worst_axis_1e-16_ohm_m2": 30.4}, "ground_state": {"method": "r²SCAN", "program": "dft", "energy_above_hull_meV_per_atom": 32, "magnetic_order": "antiferromagnetic"}, "notes_on_the_results": {"notes": ["The plasma frequency is 2.03 eV in the ab plane and 3.18 along c, with a root mean square of 2.47. On their own k-mesh, these sums have 0.66 states per eV and atom at the Fermi level.", "The resistivity times λ is 30.4 × 10⁻¹⁶ Ω m² in the ab plane and 16.0 along c, with a harmonic mean of 23.3.", "The remaining notes are on the crystal's structure and ground state.", "DFT often gives a metal weak moments that the real one lacks, so this one's may not be real."]}, "run_times": {"this_property": ["r²SCAN single point with band energies, 11 runs (24 atoms, 180 k-points, spin-polarised): from 37 s (bands at 27 k-points) to 2.5 min (bands at 320 k-points) on 16 vCPUs (AMD EPYC), summing to 17 min.", "BoltzTraP2, band interpolation and Boltzmann transport, 5 runs (24 atoms): from 4 s (36 bands, 27 irreducible k-points) to 13 s (36 bands, 768 irreducible k-points) on 4 vCPUs (AMD EPYC), summing to 32 s.", "Together these used 4.6 vCPU-hours."]}}